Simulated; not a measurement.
{"formula": "C15H8Cl4N2O", "space_group": "P-1", "property": "refractive index and optical absorption", "method": {"name": "r²SCAN+rVV10 by independent particles, moved to HSE06's gap, without excitons, local fields, phonons or spin–orbit coupling", "program": "dft", "known_error": "In our tests on three crystals of molecules or rare-gas atoms the refractive index was 6 to 9% too high, partly because their relaxed cells are denser than the measured ones."}, "notes": ["Local fields, which are strong in a molecule or a molecular ion, would lower the index most along its bonds, and can halve the birefringence, though they hardly changed a carbonate's.", "The onsets rest on HSE06's gap, which is too narrow in such crystals, and leave out excitons, which lower a real edge and so take back much of that error, or reverse it. In our two tests, that gap lay 0.3 and 0.4 eV above the measured edge of absorption.", "Coordinates of k are in the reciprocal axes of the conventional cell.", "The remaining notes are on the crystal's structure and ground state.", "In a crystal of molecules, the gap in r²SCAN+rVV10 was typically 35 to 45% narrower than by G₀W₀ in our tests."], "values": {"refractive_index_at_long_wavelengths": 1.9, "electronic_permittivity": 3.63, "refractive_index_at_589_nm": 1.99, "refractive_index_at_589_nm_by_polarisation": {"at 31° from a": 1.74, "at 45° from c": 2.02, "at 39° from b": 2.19}, "birefringence_at_long_wavelengths": 0.331, "birefringence_at_589_nm": 0.442, "abbe_number": 12, "onset_of_direct_absorption_at_1_per_μm_eV": 3.34, "onset_above_band_gap_eV": 0.04, "onset_of_direct_absorption_at_10_per_μm_eV": 3.49, "direct_absorption_at_589_nm_per_μm": 0, "efficiency_of_an_ideal_solar_cell_0.5_μm_thick_by_direct_absorption_percent": 2.0}, "structure": {"cell": {"a": 7.342, "b": 8.104, "c": 11.832, "alpha": 83.64, "beta": 86.11, "gamma": 84.71}, "sites": [["C", "2i", 0.0634, 0.0994, 0.124], ["C", "2i", 0.0877, 0.6971, 0.0066], ["C", "2i", 0.0992, 0.8107, 0.9096], ["C", "2i", 0.0771, 0.329, 0.9324], ["C", "2i", 0.1906, 0.4161, 0.5973], ["C", "2i", 0.1963, 0.3629, 0.4902], ["C", "2i", 0.231, 0.1215, 0.0653], ["C", "2i", 0.2346, 0.238, 0.9699], ["C", "2i", 0.2482, 0.5722, 0.6114], ["C", "2i", 0.2787, 0.8344, 0.8445], ["C", "2i", 0.259, 0.4657, 0.3944], ["C", "2i", 0.2919, 0.7708, 0.7294], ["C", "2i", 0.3186, 0.6702, 0.5152], ["C", "2i", 0.3221, 0.6179, 0.4066], ["C", "2i", 0.3802, 0.8751, 0.6355], ["H", "2i", 0.0847, 0.4216, 0.8592], ["H", "2i", 0.1412, 0.3379, 0.6712], ["H", "2i", 0.2118, 0.6255, 0.0343], ["H", "2i", 0.3055, 0.9657, 0.8322], ["H", "2i", 0.3542, 0.0497, 0.0938], ["H", "2i", 0.389, 0.7679, 0.8938], ["H", "2i", 0.3739, 0.6956, 0.3332], ["H", "2i", 0.4433, 0.8889, 0.4621], ["O", "2i", 0.4478, 0.0057, 0.6494], ["N", "2i", 0.2337, 0.6279, 0.7172], ["N", "2i", 0.3828, 0.8182, 0.5315], ["Cl", "2i", 0.0587, 0.9554, 0.2441], ["Cl", "2i", 0.1245, 0.171, 0.4737], ["Cl", "2i", 0.2577, 0.4029, 0.2599], ["Cl", "2i", 0.4434, 0.272, 0.8957]], "relaxed_in": "r²SCAN+rVV10", "starting_structure": "a measured one from the Crystallography Open Database"}, "ground_state": {"method": "r²SCAN+rVV10", "program": "dft", "energy_above_hull_meV_per_atom": 260, "magnetic_order": "none"}, "notes_on_the_results": {"notes": ["Every transition is moved up by 0.72 eV, which makes the least direct gap 3.34 eV, as in HSE06. The band gap in HSE06 is 3.30 eV, and without phonons nothing is absorbed between the two.", "The transition across r²SCAN+rVV10's least direct gap, at a point near k = (0.3, −0.4, 0), is weak: its Kane energy 2|p|²/m is 0.20 eV, as a mean over polarisations. The first transition at that point whose mean Kane energy is 1 eV or more lies 1.48 eV higher.", "Some polarisation reaches 1 per μm at 3.34 eV, and at 4.80 eV all of them do, a spread of 1.46 eV. The first polarisation lies at 25° from c and the last at 19° from a, 88° apart.", "Up to 10 eV, the mean ε₂, smoothed by 0.1 eV, has peaks of 4.0 at 3.6 eV, 3.8 at 5.0 eV, 4.8 at 5.5 eV and 0.81 at 7.2 eV.", "The remaining notes are on the crystal's structure and ground state.", "Its volume ends 7% smaller than in the measured structure from which it began. The calculation leaves out thermal and zero-point expansion."]}, "run_times": {"this_property": ["HSE06 single point with band energies (60 atoms, 18 k-points, bands at 8 k-points): 57 s on 32 vCPUs (Intel Xeon).", "r²SCAN+rVV10 single point with independent-particle optics (60 atoms, 24 k-points, 271 bands, k·p interpolation between the k-points): 36 s on 16 vCPUs (AMD EPYC).", "r²SCAN+rVV10 single point with independent-particle optics (60 atoms, 24 k-points, 1 k-point for the optics, 88 empty bands): 25 s on 16 vCPUs (AMD EPYC).", "Together these used 47 vCPU-minutes."]}}